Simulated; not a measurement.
{"formula": "NaLi4TaO5", "space_group": "C2/m", "property": "effective masses", "method": {"name": "r²SCAN without spin–orbit coupling or phonons, as the bare bands' conductivity masses, averaged over each edge's carriers at 300 K", "program": "The DFT code and BoltzTraP2 26.3.1", "known_error": "In our tests against HSE06 with spin–orbit coupling, r²SCAN's mean masses were 8% off for the electrons of 12 semiconductors and 13% off for the holes of nine, which were mostly too light."}, "notes": ["A carrier's mass is the harmonic mean over directions.", "The distance to the next band is the least at one k-point, among the states within 0.1 eV of the edge.", "Spin–orbit coupling on its heavy atoms can change the masses markedly.", "Coordinates of k are in the reciprocal axes of the conventional cell.", "The remaining notes are on the crystal's structure and ground state.", "In a wide-gap oxide of Ti, V, Nb, Ta, Mo or W, the gap in r²SCAN is typically 0 to 15% below the measured edge of absorption, by our tests."], "caution": "Some of these results are doubtful; see the notes after them.", "structure": {"cell": {"a": 9.861, "b": 3.965, "c": 6.149, "beta": 108.58}, "sites": [["Na", "2a", 0, 0, 0], ["Li", "4i", 0.2855, 0, 0.1661], ["Li", "4i", 0.3038, 0, 0.6296], ["Ta", "2c", 0, 0, 0.5], ["O", "2d", 0, 0.5, 0.5], ["O", "4i", 0.1489, 0, 0.345], ["O", "4i", 0.1586, 0, 0.8026]], "relaxed_in": "r²SCAN", "starting_structure": "a calculated one, made by putting other elements into a structure from the Materials Project or the Crystallography Open Database and relaxing it with the learned potential PET-OMat"}, "values": {"electron_mass_mₑ": 1.2, "electron_masses_by_direction_mₑ": {"along b": 0.53, "at 26° from [101]": 1.6, "at 2° from [10−1]": 19}, "electron_density_of_states_mass_mₑ": 3.1, "effective_density_of_conduction_states_at_300_K_per_cm3": 1.4e+20, "conduction_bottom_at": "Γ", "distance_to_the_next_conduction_band_eV": 0.02, "hole_mass_mₑ": 2.0, "hole_masses_by_direction_mₑ": {"at 25° from [101]": 1.4, "along b": 1.5, "at 3° from [10−1]": 12}, "hole_density_of_states_mass_mₑ": 6.3, "effective_density_of_valence_states_at_300_K_per_cm3": 4e+20, "valence_top_at": "near k = (0.02, 0.43, 0.49)", "distance_to_the_next_valence_band_eV": 0.01}, "ground_state": {"method": "r²SCAN", "program": "dft", "energy_above_hull_meV_per_atom": 33, "magnetic_order": "none"}, "notes_on_the_results": {"notes": ["With spin–orbit coupling the conduction bottom is at the zone-boundary point k = (1, 0, −0.5), so the electrons' masses may differ from these.", "A check of the slopes at some points suggests that the interpolation makes the holes about 8% too light."]}, "run_times": {"this_property": ["r²SCAN single point with band energies, 2 runs (11 atoms, 100 k-points): 9 s (bands at 1 k-point) and 11 s (bands at 144 k-points) on 4 vCPUs.", "r²SCAN single point with band energies, 4 runs (11 atoms, 100 k-points): from 6 s to 15 s (both of those: bands at 320 k-points) on 16 vCPUs (Intel Xeon), summing to 39 s.", "BoltzTraP2, band interpolation and Boltzmann transport (11 atoms, 7 bands, 648 irreducible k-points): 15 s on 4 vCPUs (AMD EPYC).", "Together these used 13 vCPU-minutes."]}}